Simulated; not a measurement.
{"property": "capture of carriers at a defect's level", "host": "α-Al₂O₃", "formula": "Al2O3", "space_group": "R-3c", "defect": "Ag on a site of Al", "symbol": "Ag_Al", "level": "(0/-1)", "series": ["Capture at the levels of Ag_Al in α-Al₂O₃", "Capture at the (0/-1) level of Ag_Al in α-Al₂O₃, alone and with a neighbouring defect", "Capture at the (0/-1) level of defects on a site of Al in α-Al₂O₃", "Capture at the (0/-1) level of Ag on a cation's site, in several hosts"], "method": "Every value is calculated by DFT, and not measured, in our plane-wave PAW DFT code. Each is under its method's name: the screened hybrid HSE06; DD-r²SCAN, which is r²SCAN with a share of 1/ε∞ = 0.322 of unscreened exact exchange; the middle-range hybrid HISS; or plain r²SCAN, whose gap is too narrow. The cell has 190 sites, on r²SCAN's lattice, with one mean-value k-point and smooth cutoffs centred on 510 eV (HSE06 and HISS) and 540 eV (DD-r²SCAN and r²SCAN). Each charge's start came from a search of many sites, shapes and spins in r²SCAN and HSE06. HSE06 relaxed those starts. To find two states that a downhill path joins, one charge's structure is then given the other charge and relaxed. Each method relaxed both states at those spins, and followed each along the line through the minima, with closed shells kept unpolarised. Lower electronic states were searched for at both minima's structures, and not at the other points. The points take a looser SCF tolerance than the default, which moved a test's energy by under 0.2 meV. Where the carrier leaves its orbital on the defect, the difference of the two curves is extended as a straight line. Levels have Kumagai and Oba's correction (Phys. Rev. B 89, 195205), and count from that method's own band edges. The ions beyond the cell are added, as a second vibration that a point charge displaces, to the relaxation energies, Huang–Rhys factors, light, barriers and cross-sections. Cross-sections follow Alkauskas, Yan and Van de Walle (Phys. Rev. B 90, 075202), on each method's anharmonic curves. All take HSE06's electron–phonon coupling with the bands within 26 meV of the edge, uncorrected for the cell's charge, and a point charge's Sommerfeld factor at HSE06's harmonic mean mass. That analysis is by our own code. There is no spin–orbit coupling, dispersion term, vibrational entropy or narrowing of the gap by vibrations.", "lab_check": {"result": "This kind missed most of the marks that were set before it was compared with measurements. Only its levels passed. The figures are HSE06's, mostly for Si, Ge and GaN, and no gate oxide or silicon nitride was checked.", "levels": "Passed in HSE06 and DD-r²SCAN, and missed in the other two. 55 of 57 were found, and missed by 0.13 eV on average (10% of the gap), and by up to 0.67. DD-r²SCAN's missed by 0.13, HISS's by 0.18 and r²SCAN's by 0.28. Differences within a host missed by 0.14 eV, which is 90% of their mean size, though those over 0.2 eV had the right sign in 93% of pairs. The only three in oxides (Ga₂O₃ and ZnO) were all about 0.4 eV too shallow (34 to 71% of their depth). HSE06's gaps of GaN and AlN are 8% too narrow, and the other hybrids' 5 to 16% too wide. Oxides' gaps may be further off.", "relaxation_energies": "Missed. 20 were too large by 0.17 eV on average (53% of the measured mean), as an offset and not a factor, and the other hybrids' were larger still. In GaN about 0.07 eV of that comes from how the measured ones are defined. Changes within a host were good to 28%, and those over 0.1 eV had the right sign in 96% of pairs. Ten phonon energies were 37% too low, largely as they leave out the ions beyond the cell.", "light": "Missed. All 16 energies were too low, by 0.45 eV on average (17%; DD-r²SCAN's missed by 12% and HISS's by 11%) and by up to 1.3 in ZnO, though changes over 0.2 eV within a host all had the right sign. Ten widths in GaN were within 11% on average, but their order was unreliable.", "cross_sections": "Missed badly. 30 of 44 got a value. The 16 that release under three times their relaxation energy were off by a median factor of 10, and by up to 10⁵. The other 14 were off by a median factor of about 6,000, and by up to 10¹⁰ or more, nearly all too low, as were all 7 at attractive centres.", "barriers": "Missed. The cross-sections' own had a value for only 11, which missed by 0.02 eV on average, or as much as their size. Of the 16 classical barriers on the curves, 8 were under 0.1 eV, and the rest were 0.12 to 2.3 eV. So a high barrier or a small cross-section here doesn't show that the real capture is slow."}, "known_error": "A random sample, of 69 levels of 25 defects, was repeated in HSE06 in a cell about twice as large, at one k-point. In gaps over 2 eV the levels moved by 0.3% of the gap on average, the relaxation energies by 1.5% of their mean and the barriers by 5% of theirs. In narrower gaps those were 1.3%, 7% and 27%, the last mostly in a few cases. Cross-sections typically moved under twofold, but at worst by over 10⁵ (in Ge). By the later, fuller set of those repeats, about one in nine distances between the minima, and one in seven Huang–Rhys factors, moved by 10% or more. Searching 26 crossings in all coordinates changed their barriers by about 20% of their mean, and lowered 5 by over 0.1 eV. In a small cell, VASP's HSE06 repeated 172 sums of the two relaxation energies to 0.3% of their mean in the wider gaps, and to 0.5% in the narrower. In one more it ended in another electronic state, and was 55% higher. A barrier that rests on an extended curve is rough. Searching 47 defects again, with three times the random moves, found a state that was over 0.1 eV lower at 5 of their 154 stable charges (3%), all in oxides.", "definitions": "Q is the mass-weighted distance along the straight line from the higher charge's minimum (x = 0) to the lower's (x = 1). A charge's relaxation energy is its energy at the other's structure above its own minimum. Its phonon energy is from the cell's curvature along Q about that minimum, and its Huang–Rhys factor counts the phonons in its relaxation. A barrier on the curves is the least classical energy at which the two states meet, with the carrier at its band's edge. Tunnelling or a crossing off the line can make a real activation energy far lower, and a repulsive centre's field adds to it. Marcus's is (released − λ)²/4λ, for the mean relaxation energy λ, where the two are within twofold. A capture is inverted if it releases more than the final charge's relaxation energy. Light's energies are vertical ones, between the level and that band's edge. They're given where they lie in the gap and both charges keep the carrier on the defect, and don't show that it glows. A width is at half height, for a Gaussian. It takes one vibration along the line for all those in the cell, and so is narrower than they would give wherever soft and stiff ones both take part. A cross-section is for direct capture by many phonons alone, into one final structure, and is the coefficient over √(3kT/m), with the density-of-states mass. It leaves out capture through excited or hydrogen-like states, other vibrations, Auger capture and light, so a real one can be far larger. The carrier is taken to be in its band, though many oxides trap holes by themselves. A host's atom between the sites, with an empty site beside it, has sometimes just swung aside by about 1 Å, with its bonds whole. A small v is a vacancy.", "notes_with_values_in_HSE06_unless_they_name_another_method": ["Some of these results are doubtful; see the notes after them."], "band_gap_eV": {"HSE06": 8.11, "DD-r²SCAN": 10.15, "HISS": 9.45, "r²SCAN": 7.15}, "level_above_valence_band_eV": {"HSE06": 2.9, "DD-r²SCAN": 3.75, "HISS": 3.26, "r²SCAN": 2.4}, "distance_between_the_minima_u½Å": {"HSE06": 1.79, "DD-r²SCAN": 1.84, "HISS": 1.83, "r²SCAN": 1.79}, "longest_move_of_an_atom_Å": {"HSE06": 0.15, "DD-r²SCAN": 0.15, "HISS": 0.15, "r²SCAN": 0.13}, "part_of_each_relaxation_energy_from_ions_beyond_the_cell_eV": 0.39, "states": [{"charge": 0, "net_spin_μB": 2, "structure_in_HSE06": "One Ag lies on a 6-fold site of Al, with 6 O at 2.04 to 2.13 Å.", "relaxation_energy_eV": {"HSE06": 1.13, "DD-r²SCAN": 1.22, "HISS": 1.23, "r²SCAN": 1.04}, "phonon_energy_meV": {"HSE06": 46, "DD-r²SCAN": 47, "HISS": 48, "r²SCAN": 43}, "Huang_Rhys_factor": {"HSE06": 20.0, "DD-r²SCAN": 21.0, "HISS": 21.0, "r²SCAN": 19.0}}, {"charge": -1, "net_spin_μB": 1, "structure_in_HSE06": "One Ag lies on a 6-fold site of Al, with 6 O at 2.03 to 2.33 Å.", "relaxation_energy_eV": {"HSE06": 1.2, "DD-r²SCAN": 1.3, "HISS": 1.31, "r²SCAN": 1.13}, "phonon_energy_meV": {"HSE06": 45, "DD-r²SCAN": 46, "HISS": 47, "r²SCAN": 43}, "Huang_Rhys_factor": {"HSE06": 21.0, "DD-r²SCAN": 23.0, "HISS": 23.0, "r²SCAN": 21.0}}], "electron_capture": {"reaction": "Ag_Al(0) + e⁻ → Ag_Al(-1)", "centre": "neutral", "energy_released_eV": {"HSE06": 5.22, "DD-r²SCAN": 6.4, "HISS": 6.19, "r²SCAN": 4.75}, "barrier_rests_on_an_extended_curve_in": "HSE06, DD-r²SCAN, HISS and r²SCAN", "barrier_on_the_curves_eV": {"HSE06": "over 2.5", "DD-r²SCAN": "over 2.5", "HISS": "over 2.5", "r²SCAN": "over 2.5"}, "Marcus's_barrier_eV": {"HSE06": "over 2.5", "DD-r²SCAN": "over 2.5", "HISS": "over 2.5", "r²SCAN": "over 2.5"}, "emitted_light_eV": {"HSE06": 4.02, "DD-r²SCAN": 5.09, "HISS": 4.88, "r²SCAN": 3.62}, "its_width_at_0_K_eV": {"DD-r²SCAN": 0.68, "r²SCAN": 0.65}, "absorbed_light_that_frees_the_carrier_eV": {"HSE06": 6.34, "DD-r²SCAN": 7.61, "HISS": 7.42, "r²SCAN": 5.79}, "doubts_on_the_cross_section": "In HSE06 the capture releases over three times its relaxation energy, where one vibration gives far too little, and other routes usually take over.", "direct_multiphonon_cross_section_at_300_K_cm²": {"HSE06": "under 1e-24", "DD-r²SCAN": "under 1e-24", "HISS": "under 1e-24", "r²SCAN": "under 1e-24"}, "in_HSE06": {"coupling_eV_per_u½Å": 0.042, "coupling_taken_at": "Ag_Al(-1)", "Sommerfeld_factor_at_300_K": 1.0}}, "hole_capture": {"reaction": "Ag_Al(-1) + h⁺ → Ag_Al(0)", "centre": "attractive", "energy_released_eV": {"HSE06": 2.9, "DD-r²SCAN": 3.75, "HISS": 3.26, "r²SCAN": 2.4}, "Marcus's_barrier_eV": {"HSE06": 0.65, "DD-r²SCAN": 1.23, "HISS": 0.78, "r²SCAN": 0.4}, "emitted_light_eV": {"HSE06": 1.77, "DD-r²SCAN": 2.53, "HISS": 2.03, "r²SCAN": 1.36}, "its_width_at_0_K_eV": {"HSE06": 0.63, "DD-r²SCAN": 0.65, "HISS": 0.65, "r²SCAN": 0.6}, "absorbed_light_that_frees_the_carrier_eV": {"HSE06": 4.09, "DD-r²SCAN": 5.06, "HISS": 4.57, "r²SCAN": 3.53}, "doubts_on_the_cross_section": "With the coupling at Ag_Al(0) instead, HSE06 gives 6.2e-20 cm², though that coupling may be another orbital's. An attractive centre often captures much faster through its hydrogen-like states.", "direct_multiphonon_cross_section_at_300_K_cm²": {"HSE06": 1e-22, "DD-r²SCAN": "under 1e-24", "HISS": 7.7e-24, "r²SCAN": 6.2e-21}, "in_HSE06": {"coupling_eV_per_u½Å": 0.0018, "coupling_taken_at": "Ag_Al(-1)", "Sommerfeld_factor_at_300_K": 15.0, "coefficient_at_300_K_cm³_per_s": 8.2e-16, "cross_section_cm²": {"150 K": 6.2e-23, "450 K": 3.2e-22}, "its_activation_energy_near_300_K_eV": 0.05}}, "agreement_between_methods": {"the_level_lies": {"in the gap's lower half": "HSE06, DD-r²SCAN, HISS and r²SCAN"}, "the_lower_barrier_on_the_curves_is": {"the hole's": "HSE06, DD-r²SCAN, HISS and r²SCAN"}, "the_electron's_capture_is": {"inverted": "HSE06, DD-r²SCAN, HISS and r²SCAN"}, "the_hole's_capture_is": {"inverted": "HSE06, DD-r²SCAN, HISS and r²SCAN"}, "range_of_λ_among_the_hybrids_as_percent_of_its_mean": 9}, "atoms_in_HSE06": {"orbital_that_takes_the_carrier": "By Löwdin's projections at x = 0.5 and one k-point, which can make like atoms differ, it has 38% on Ag1 (mostly d), 19% on O3 (mostly p), 17% on O5 (mostly p) and 6% on O1 (mostly p), and 1% on the half of the atoms that is furthest from the defect.", "bonds_and_near_distances_that_change_most_Å_from_0_to_-1": ["O5–Ag1 2.126 → 2.330", "O3–Ag1 2.039 → 2.126", "O4–Ag1 2.126 → 2.213", "Al1–O5 1.987 → 1.906", "O6–Ag1 2.126 → 2.203", "Al2–O7 1.968 → 2.043"], "columns": "atom | place at x = 0, in Å from the defect's middle | move to x = 1, in Å | moments at x = 0 and 1, in μB | Bader charges likewise", "nearest_atoms": ["Ag1 | 0.00 0.00 0.00 | 0.00 -0.01 0.12 | 0.84 0.53 | 1.28 1.04", "O1 | -0.82 1.66 0.85 | -0.01 0.05 0.00 | 0.17 0.10 | -1.51 -1.57", "O2 | 1.85 -0.12 0.85 | 0.04 0.01 0.01 | 0.17 0.12 | -1.51 -1.55", "O3 | -1.03 -1.54 0.85 | -0.08 -0.12 0.01 | 0.17 0.00 | -1.51 -1.65", "O4 | 0.81 -1.31 -1.47 | 0.00 0.00 -0.01 | 0.17 0.09 | -1.53 -1.61", "O5 | 0.73 1.36 -1.47 | 0.02 0.06 -0.10 | 0.17 0.00 | -1.53 -1.68", "O6 | -1.54 -0.05 -1.47 | 0.00 0.01 0.01 | 0.17 0.10 | -1.53 -1.60", "Al1 | 0.00 0.00 -2.72 | 0.02 0.03 0.08 | 0.00 0.00 | 2.59 2.59", "Al2 | -0.01 2.79 -0.52 | 0.02 -0.05 -0.03 | 0.00 0.00 | 2.59 2.59", "O7 | -0.73 4.06 0.80 | 0.01 0.03 0.00 | 0.01 0.01 | -1.72 -1.72"]}, "curves_in_HSE06": {"columns": "x | Q in u½Å | the cell's energy in eV above its own minimum, of Ag_Al(0) | of Ag_Al(-1). Brackets mark a point that the curve leaves out, as one charge's electrons are changing their state there or before it, and a dash one that wasn't obtained.", "points": ["-1.65 | -2.96 | 2.624 | –", "-1.25 | -2.23 | 1.419 | –", "-0.84 | -1.50 | 0.617 | –", "-0.42 | -0.76 | 0.151 | (1.428)", "0.00 | 0.00 | 0.000 | (0.803)", "0.25 | 0.45 | 0.049 | 0.454", "0.50 | 0.89 | 0.191 | 0.199", "0.75 | 1.34 | 0.420 | 0.049", "1.00 | 1.79 | 0.731 | 0.000", "1.42 | 2.54 | 1.420 | 0.134", "1.89 | 3.38 | 2.408 | 0.591", "2.38 | 4.26 | 3.637 | 1.389", "2.92 | 5.21 | (5.104) | 2.587"]}, "host_crystal": {"primitive_cell_Å": ["-4.7596 0.0000 0.0000", "2.3798 -4.1219 0.0000", "-2.3798 1.3740 4.3321"], "supercell_matrix": [[-2, -3, -1], [0, 2, -1], [3, 0, -1]], "nearest_image_Å": 12.7, "means_over_directions_in_r²SCAN": {"optical_permittivity": 3.1, "static_permittivity": 10.1, "mean_longitudinal_optical_phonon_meV": 108}, "masses_of_one_band_and_valley_in_HSE06": {"electron": {"density_of_states": 0.38, "harmonic_mean": 0.38}, "hole": {"density_of_states": 2.1, "harmonic_mean": 0.9}}}, "notes_on_the_results": {"notes_with_values_in_HSE06_unless_they_name_another_method": ["In HSE06 and HISS the carrier changes its orbital on the defect between the minima. The curves keep to one orbital, so barriers beyond that change are less sure."]}, "run_times": ["HSE06 relaxation and search for lower electronic states in our DFT code, 3 runs (190 atoms): 20 to 33 s each on one H100.", "HSE06 in our DFT code: both charges' relaxations, the points of both curves, and the searches for lower electronic states (190 atoms): 199 s on one H100.", "HSE06 relaxation of the perfect supercell, and band edges in the primitive cell, in our DFT code (190 atoms): 22 s on one H200.", "HSE06 electron–phonon couplings with the band edges in our DFT code (190 atoms): 139 s on one H100.", "DD-r²SCAN in our DFT code: both charges' relaxations, the points of both curves, and the searches for lower electronic states (190 atoms): 241 s on one H100.", "DD-r²SCAN relaxation of the perfect supercell, and band edges in the primitive cell, in our DFT code (190 atoms): 14 s on one H200.", "HISS in our DFT code: both charges' relaxations, the points of both curves, and the searches for lower electronic states (190 atoms): 273 s on one H100.", "HISS relaxation of the perfect supercell, and band edges in the primitive cell, in our DFT code (190 atoms): 28 s on one H200.", "r²SCAN in our DFT code: both charges' relaxations, the points of both curves, and the searches for lower electronic states (190 atoms): 939 s on 32 vCPUs (Intel Xeon 6975P-C).", "r²SCAN relaxation of the perfect supercell, and band edges in the primitive cell, in our DFT code (190 atoms): 12 s on 32 vCPUs (AMD EPYC)."]}